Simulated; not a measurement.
{"formula": "K6PuO6", "space_group": "R-3", "property": "magnetic ground state among collinear orders", "method": {"name": "r²SCAN+U (U = 1 eV on Pu)", "program": "dft", "known_error": "Our tests don't give its error for the magnetic order of a compound of Np or Pu, and it can choose the wrong order, or give one to a crystal that really has none."}, "notes": ["The moments are spins alone, and a site's is that within a sphere whose radius is about 0.4 of its atom's shortest bond.", "The values with spin–orbit coupling rest on a further run, with no atom moved and the spins started along c. All the others leave it out. A small change in an actinide's spin doesn't show that the coupling matters little.", "The moments on plutonium are the spins alone, without the orbital moment, which opposes the spin and is usually as large or larger. The real moments on plutonium, and their order, may be quite different, or they may vanish."], "caution": "Some of these results are doubtful; see the notes after them.", "structure": {"cell": {"a": 10.157, "c": 8.169}, "sites": [["K", "18f", 0.0477, 0.2602, 0.6625], ["Pu", "3a", 0, 0, 0], ["O", "18f", 0.0366, 0.1837, 0.1501]], "relaxed_in": "r²SCAN+U (U = 1 eV on Pu)", "starting_structure": "a guess, made by putting other elements into another crystal's structure, and relaxing or resizing it with learned potentials"}, "values": {"magnetic_order": "ferromagnetic", "kind_of_order_is_decided_in_this_method": false, "net_moment_μB_per_formula_unit": 2.0, "magnetisation_T": 0.096, "site_moments_μB": {"Pu": 2.23, "O": -0.09}, "with_spin_orbit": {"sizes_of_spin_moments_μB": {"Pu": 0.0}, "net_spin_moment_μB_per_formula_unit": 0.0}, "without_it_on_the_same_k_points": {"sizes_of_spin_moments_μB": {"Pu": 2.23}, "net_spin_moment_μB_per_formula_unit": 2.0}, "list_of_orders": [{"order": "spins opposed in 1/3 of the Pu–Pu pairs at 6.47 Å", "energy_meV_per_magnetic_atom": 0.0}, {"order": "parallel spins", "energy_meV_per_magnetic_atom": 0}, {"order": "spins opposed in 2/3 of the Pu–Pu pairs at 6.47 Å", "energy_meV_per_magnetic_atom": 0.1}, {"order": "spins opposed in all of the Pu–Pu pairs at 6.47 Å", "energy_meV_per_magnetic_atom": 0.3}]}, "ground_state": {"method": "r²SCAN+U", "program": "dft", "energy_above_hull_meV_per_atom": 0}, "notes_on_the_results": {"notes": ["By their coarse meshes of k-points, the list's energies can be several meV off.", "The lowest orders that were compared lie within 1 meV per magnetic atom of each other, so in this method the crystal would order only below about 10 K, if at all, unless other pairs of spins couple more strongly.", "The magnetic order is undecided, since the lowest states are too close to rank with confidence. One of them has opposed spins and no net moment, and the values are for another.", "This is the lowest state found from eight collinear starts. The list's distances and energies, per Pu, are from rougher runs with fewer k-points, on the structure relaxed from parallel spins. With the full k-points, and relaxed only where that promised a gain, the best other state lies within 0.1 meV per Pu of it. In the rougher runs, an opposed order at +0.3 meV per Pu has a gap in r²SCAN+U that is 0.07 eV wider than parallel spins'. The list leaves out the state without moments, which lies at +501.", "The electrons with a U may settle in several states, and this is the lowest that a search found in this cell.", "In a run with spin–orbit coupling, the spin density nearly cancels within each atom and over the cell, but it doesn't vanish. The magnetic orders were compared without the coupling, which can change which is lowest.", "A run with spin–orbit coupling can settle in several states, so it was started both afresh and from the saved density of a run without the coupling. A further start, from very small moments on Pu, ended 25 meV per Pu atom below the lower of those, which had a gap of 1.13 eV. So that further start gives the values with the coupling. In the state that is given, Pu's spin density nearly cancels within the atom, so its moment may exist only without the coupling. These starts can't rule out a still lower state. Each run that read the density was on the DFT code, and its time includes a repeat of the run that saved it."]}}